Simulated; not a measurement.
{"formula": "TlSc(CO3)2", "space_group": "C2/c", "property": "effective masses", "method": {"name": "r²SCAN without spin–orbit coupling or phonons, as the bare bands' conductivity masses, averaged over each edge's carriers at 300 K", "program": "The DFT code and BoltzTraP2 26.3.1", "known_error": "We have no test on bands as narrow as its holes', whose masses depend strongly on the functional, and whose real carriers often hop as small polarons, while in our tests the electrons' masses of 12 semiconductors were 8% off HSE06's."}, "notes": ["A carrier's mass is the harmonic mean over directions.", "The distance to the next band is the least at one k-point, among the states within 0.1 eV of the edge.", "Spin–orbit coupling on its heavy atoms can change the masses markedly.", "Coordinates of k are in the reciprocal axes of the conventional cell.", "The remaining notes are on the crystal's structure and ground state.", "The gap in r²SCAN is typically 20 to 30% too narrow, by our tests."], "caution": "Some of these results are doubtful; see the notes after them.", "structure": {"cell": {"a": 8.456, "b": 9.612, "c": 6.788, "beta": 107.39}, "sites": [["Tl", "4e", 0, 0.1003, 0.25], ["Sc", "4e", 0, 0.6639, 0.25], ["C", "8f", 0.2018, 0.3882, 0.2119], ["O", "8f", 0.0852, 0.3306, 0.0682], ["O", "8f", 0.163, 0.1781, 0.7056], ["O", "8f", 0.1837, 0.4894, 0.7753]], "relaxed_in": "r²SCAN", "starting_structure": "a calculated one from the Alexandria database"}, "values": {"electron_mass_mₑ": 1.5, "electron_masses_by_direction_mₑ": {"along b": 0.98, "at 4° from the normal to the bc plane": 1.1, "at 4° from c": 9.2}, "electron_density_of_states_mass_mₑ": 2.7, "effective_density_of_conduction_states_at_300_K_per_cm3": 1.1e+20, "conduction_bottom_at": "zone-boundary point k = (0, 1, 0)", "distance_to_the_next_conduction_band_eV": 0.06, "hole_mass_mₑ": 4.0, "hole_masses_by_direction_mₑ": {"at 12° from the normal to the bc plane": 2.7, "at 12° from c": 4.9, "along b": 6.0}, "hole_density_of_states_mass_mₑ": 8.1, "effective_density_of_valence_states_at_300_K_per_cm3": 5.8e+20, "valence_top_at": "zone-boundary point k = (0.5, 0.5, 0)", "distance_to_the_next_valence_band_eV": 0.02}, "ground_state": {"method": "r²SCAN", "program": "dft", "energy_above_hull_meV_per_atom": 0, "magnetic_order": "none"}, "notes_on_the_results": {"notes": ["HSE06 puts the valence top at Γ, so the holes' masses may differ from these."]}, "run_times": {"this_property": ["r²SCAN single point with band energies, 5 runs (20 atoms, 45 k-points): from 8 s (bands at 63 k-points) to 26 s (bands at 320 k-points) on 16 vCPUs (AMD EPYC), summing to 86 s.", "r²SCAN single point with band energies, 2 runs (20 atoms, 45 k-points): 7 s (bands at 1 k-point) and 11 s (bands at 5 k-points) on 4 vCPUs.", "BoltzTraP2, band interpolation and Boltzmann transport (20 atoms, 6 bands, 574 irreducible k-points): 22 s on 4 vCPUs (AMD EPYC).", "Together these used 26 vCPU-minutes."]}}